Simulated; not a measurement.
{"formula": "RbTlSiSe2S", "space_group": "C2/m", "property": "relaxed structure and formation energy", "method": {"name": "r²SCAN+rVV10", "program": "our DFT code"}, "notes": ["The values with spin–orbit coupling rest on a further run, with no atom moved. All the others leave it out. In our tests on six compounds, our DFT code and VASP differed by 0.01 eV per atom on average in the coupling's effect on the formation energy.", "The hull is built from a list of measured and predicted phases of these elements, in the same method. Most of those were relaxed by a learned potential and then loosely by DFT, which in a few left the potential's cell as it was.", "Without spin–orbit coupling, which lowers free atoms of Tl, Pb, Bi and Po, the cohesive energy is too high.", "A label such as Se1 counts that element's sites, in the structure's order.", "Our list of phases has no other structure of this formula, so none was compared.", "The gap in r²SCAN+rVV10 is typically 20 to 30% too narrow, by our tests."], "structure": {"cell": {"a": 13.2, "b": 6.852, "c": 9.712, "beta": 125.51}, "sites": [["Rb", "4i", 0.2177, 0, 0.8311], ["Tl", "4i", 0.3964, 0, 0.6119], ["Si", "4i", 0.1094, 0, 0.1777], ["Se", "4i", 0.1024, 0, 0.4011], ["Se", "4i", 0.3027, 0, 0.244], ["S", "4g", 0, 0.236, 0]], "relaxed_in": "r²SCAN+rVV10", "before_relaxation": {"source": "a calculated one from the Open Quantum Materials Database", "space_group": "P-1", "cell": {"a": 7.009, "b": 7.546, "c": 8.89, "alpha": 74.63, "beta": 66.86, "gamma": 64.65}, "sites": [["Rb", "2i", 0.2182, 0.4066, 0.1761], ["Tl", "2i", 0.3861, 0.8118, 0.4029], ["Si", "2i", 0.1115, 0.9548, 0.8281], ["Se", "2i", 0.1279, 0.1821, 0.6049], ["Se", "2i", 0.2859, 0.6399, 0.7667], ["S", "2i", 0.2314, 0.995, 0.0061]]}}, "values": {"formation_energy_eV_per_atom": -0.922, "energy_above_hull_meV_per_atom": 0, "cohesive_energy_eV_per_atom": 3.67, "band_gap_eV": 2.42, "gap_is_direct": false, "least_direct_gap_eV": 2.66, "density_g_per_cm3": 4.72, "volume_Å3_per_atom": 29.79, "magnetic_order": "none", "formation_energy_with_spin_orbit_eV_per_atom": -0.899, "band_gap_with_spin_orbit_eV": 2.35, "least_direct_gap_with_spin_orbit_eV": 2.52, "dimensions_of_bonding": 3, "is_polar": false, "nearest_neighbours_Å": {"Si–S": 2.19, "Si–Se": 2.22, "Tl–Se": 3.03, "Rb–Se": 3.45}, "neighbours": {"Rb": "5 Se (1 at 3.45, 3 at 3.48 and 1 at 3.52 Å) and 2 S at 3.57 Å", "Tl": "5 Se at 3.03 to 3.43 Å", "Si": "2 S at 2.19 Å and 2 Se at 2.22 and 2.24 Å [SiS₂Se₂ tetrahedron, angles 95 to 114°]", "Se1": "1 Si at 2.22 Å, 3 Tl (1 at 3.17 and 2 at 3.43 Å) and 2 Rb at 3.45 and 3.52 Å", "Se2": "1 Si at 2.24 Å, 2 Tl at 3.03 and 3.36 Å and 3 Rb at 3.48 Å", "S": "2 Si at 2.19 Å (85° apart) and 2 Rb at 3.57 Å"}, "shortest_distances_of_other_pairs_Å": {"Si–Si": 2.94, "Tl–S": 3.66, "Tl–Si": 3.68, "Rb–Tl": 3.99}, "lowest_mixture_of_other_formulas": [{"formula": "RbTlSiSe3", "space_group": "C2/m", "share_of_atoms": 0.333, "formation_energy_eV_per_atom": -0.857, "structure_is_from": "OQMD"}, {"formula": "Rb2Si2S5", "space_group": "C2/c", "share_of_atoms": 0.25, "formation_energy_eV_per_atom": -1.181, "structure_is_by_analogy": true}, {"formula": "Tl4SiSe4", "space_group": "C2/c", "share_of_atoms": 0.25, "formation_energy_eV_per_atom": -0.532, "structure_is_from": "the Materials Project"}, {"formula": "Rb2SiSe2S", "space_group": "C2/m", "share_of_atoms": 0.167, "formation_energy_eV_per_atom": -1.211, "structure_is_from": "OQMD"}], "energy_above_that_mixture_meV_per_atom": -6}, "notes_on_the_results": {"notes": ["DFT reaches this structure both by itself and after a learned potential has taken the relaxation's first steps. No distortion of lower symmetry was looked for, except any that an order of spins or orbitals brings, so the crystal may be unstable against one.", "The crystal's relaxation began in space group P-1 with 12 atoms in the primitive cell, and ended within 0.03 Å of the higher symmetry of space group C2/m.", "Through its 5 Se, Tl shares edges with 3 Tl and 1 Si, and corners with 2 Tl (Tl–Se–Tl 175°) and 3 Si. Through its 2 Se and 2 S, Si shares edges with 1 Tl and 1 Si, and corners with 3 Tl. That count leaves out Rb.", "The formation energy is relative to bcc Rb, hcp Tl, diamond Si, trigonal Se and orthorhombic S₈.", "No moments survive from a start with parallel spins.", "The band gap is indirect, from the zone-boundary point k = (0.5, 0.5, 0) to a point near k = (0, 0, 0.33). The least direct gap lies at the zone-boundary point k = (0.5, 0.5, 0). Here k is in the reciprocal axes of the conventional cell."], "on_the_method": {"known_error": "On compounds with a large volume per atom in our tests, it missed measured formation enthalpies by 0.06 eV per atom and volumes by 1.7% on average. Its competing phases and elements may have used any of our builds. Put on one zero, their energies agreed within 0.13 meV per atom in nine of ten, but about one magnetic run in fifty ended in another state."}}, "run_times": {"relaxation_and_ground_state": ["The learned potential PET-MAD, first guess at the structure, which DFT may not use (12 atoms): 19 s on 4 vCPUs (AMD EPYC).", "Our DFT code, r²SCAN+rVV10 single point, 2 runs (12 atoms, 36 k-points, spin-polarised): 7 to 15 s each on 16 vCPUs.", "Our DFT code, r²SCAN+rVV10 single point (12 atoms, 18 k-points): 7 s on 4 vCPUs (AMD EPYC).", "Our DFT code, r²SCAN+rVV10 relaxation, 4 runs (12 atoms): from 13 s (120 k-points, 2 steps) to 25 s (18 k-points, 6 steps) on 16 vCPUs (Intel Xeon), summing to 70 s.", "Our DFT code, r²SCAN+rVV10 single point with band energies, 3 runs (12 atoms, 36 k-points): from 9 s (bands at 15 k-points) to 14 s (bands at 124 k-points) on 16 vCPUs (Intel Xeon), summing to 33 s.", "Our DFT code, r²SCAN+rVV10+SOC single point with band energies (12 atoms, 18 k-points, bands at 14 k-points): 21 s on 16 vCPUs (AMD EPYC).", "Together these used 41 vCPU-minutes."]}}